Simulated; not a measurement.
{"formula": "In4GaI5", "space_group": "I4/m", "property": "relaxed structure and formation energy", "method": {"name": "r²SCAN+rVV10", "program": "our DFT code"}, "notes": ["A learned potential took the relaxation's first steps, and DFT finished it. No distortion of lower symmetry was looked for, except any that an order of spins or orbitals brings, so the crystal may be unstable against one.", "The values with spin–orbit coupling rest on a further run, with no atom moved. All the others leave it out. In our tests on six compounds, our DFT code and VASP differed by 0.01 eV per atom on average in the coupling's effect on the formation energy.", "The hull is built from a list of measured and predicted phases of these elements, in the same method. Most of those were relaxed by a learned potential and then loosely by DFT, which in a few left the potential's cell as it was.", "A label such as I1 counts that element's sites, in the structure's order.", "The formation energy is relative to fcc In, α-Ga and solid I₂.", "Our list of phases has no other structure of this formula, so none was compared.", "The gap of a halide in r²SCAN+rVV10 is typically 25 to 35% too narrow, by our tests."], "values": {"formation_energy_eV_per_atom": -0.419, "energy_above_hull_meV_per_atom": 81, "cohesive_energy_eV_per_atom": 2.51, "band_gap_eV": 1.28, "gap_is_direct": true, "least_direct_gap_eV": 1.28, "density_g_per_cm3": 4.91, "volume_Å3_per_atom": 39.38, "magnetic_order": "none", "formation_energy_with_spin_orbit_eV_per_atom": -0.404, "band_gap_with_spin_orbit_eV": 1.23, "least_direct_gap_with_spin_orbit_eV": 1.23, "dimensions_of_bonding": 3, "is_polar": false, "nearest_neighbours_Å": {"Ga–I": 3.26, "In–I": 3.38}, "neighbours": {"In": "6 I at 3.38 to 3.50 Å [InI₆ octahedron, angles 84 to 95°]", "Ga": "6 I (4 at 3.26 and 2 at 3.40 Å) [GaI₆ octahedron]", "I1": "2 Ga at 3.40 Å and 4 In at 3.41 Å", "I2": "1 Ga at 3.26 Å and 5 In at 3.38 to 3.50 Å"}, "lowest_mixture_of_other_formulas": [{"formula": "InI", "space_group": "Cmcm", "share_of_atoms": 0.7, "formation_energy_eV_per_atom": -0.522, "structure_is_from": "the Materials Project"}, {"formula": "InGaI3", "space_group": "P2_1/c", "share_of_atoms": 0.25, "formation_energy_eV_per_atom": -0.542, "structure_is_from": "OQMD"}, {"formula": "Ga", "share_of_atoms": 0.05}], "energy_above_that_mixture_meV_per_atom": 81}, "structure": {"cell": {"a": 10.761, "c": 6.801}, "sites": [["In", "8h", 0.1975, 0.4048, 0], ["Ga", "2a", 0, 0, 0], ["I", "2b", 0, 0, 0.5], ["I", "8h", 0.1032, 0.7157, 0]], "relaxed_in": "r²SCAN+rVV10", "before_relaxation": {"source": "a calculated one from the Alexandria database", "space_group": "I4", "cell": {"a": 10.973, "c": 6.955}, "sites": [["In", "8c", 0.0981, 0.3, 0], ["Ga", "2a", 0, 0, 0.4899], ["I", "2a", 0, 0, 0.0106], ["I", "8c", 0.0996, 0.288, 0.4999]]}}, "notes_on_the_results": {"notes": ["The crystal's relaxation began in space group I4 with 10 atoms in the primitive cell, and ended within 0.03 Å of the higher symmetry of space group I4/m.", "Through its 6 I, In shares edges with 9 In and 3 Ga, and corners with 5 In (In–I–In 173 to 180°) and 1 Ga. Through its 6 I, Ga shares edges with 12 In, and corners with 4 In and 2 Ga (Ga–I–Ga 180°).", "No moments survive from a start with parallel spins.", "The band gap is direct, at the zone-boundary point k = (0.5, 0, 0.5). Here k is in the reciprocal axes of the conventional cell."], "on_the_method": {"known_error": "On compounds with a large volume per atom in our tests, it missed measured formation enthalpies by 0.06 eV per atom and volumes by 1.7% on average. Its competing phases and elements may have used any of our builds. Put on one zero, their energies agreed within 0.13 meV per atom in nine of ten, but about one magnetic run in fifty ended in another state."}}, "run_times": {"relaxation_and_ground_state": ["The learned potential PET-MAD, first guess at the structure, which DFT may not use (10 atoms): 14 s on 4 vCPUs (Intel Xeon).", "Our DFT code, r²SCAN+rVV10 single point, 2 runs (10 atoms): 9 s (3×3×3 k-mesh) and 23 s (32 k-points, spin-polarised) on 4 vCPUs (Intel Xeon).", "Our DFT code, r²SCAN+rVV10 relaxation, 2 runs (10 atoms, 32 k-points): 14 s (2 steps) and 36 s (7 steps) on 4 vCPUs (Intel Xeon).", "Our DFT code, r²SCAN+rVV10 relaxation (10 atoms, 96 k-points, 3 steps): 15 s on 16 vCPUs (Intel Xeon).", "Our DFT code, r²SCAN+rVV10 single point with band energies (10 atoms, 32 k-points, bands at 38 k-points): 14 s on 16 vCPUs (Intel Xeon).", "Our DFT code, r²SCAN+rVV10 single point with band energies (10 atoms, 32 k-points, bands at 24 k-points): 21 s on 4 vCPUs (Intel Xeon).", "Our DFT code, r²SCAN+rVV10+SOC single point with band energies (10 atoms, 3×3×3 k-mesh, bands at 8 k-points): 20 s on 16 vCPUs (Intel Xeon).", "Together these used 21 vCPU-minutes."]}}